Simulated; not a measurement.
{"formula": "Y6FeTe2", "space_group": "P-62m", "property": "magnetic moments under pressure", "method": {"name": "r²SCAN+rVV10, from cells of slightly less and more volume with the shape and atoms relaxed, at 0 K", "program": "dft", "known_error": "In our tests of r²SCAN on three strongly magnetic metals, the net moment's fall with pressure was within 12% of the measured one in two of them, but three times too small in YFe₂, and in 29 crystals whose d ln m/d ln V was 1 or more, another meta-GGA found no magnetic order in half, and typically differed by a factor of two in the rest."}, "notes": ["The values leave out spin–orbit coupling.", "The remaining notes are on the crystal's structure and ground state.", "r²SCAN+rVV10 can give a metal moments that are too large, or that the real one lacks, and can choose the wrong order."], "values": {"log_moment_slope_with_log_volume": 0.53, "hydrostatic_bulk_modulus_GPa": 58.9}, "structure": {"cell": {"a": 8.3, "c": 4.067}, "sites": [["Y", "3f", 0.3991, 0, 0], ["Y", "3g", 0.7608, 0, 0.5], ["Fe", "1a", 0, 0, 0], ["Te", "2d", "1/3", "2/3", 0.5]], "relaxed_in": "r²SCAN+rVV10", "starting_structure": "a calculated one from the Alexandria database"}, "ground_state": {"method": "r²SCAN+rVV10", "program": "dft", "energy_above_hull_meV_per_atom": 28, "magnetic_order": "ferromagnetic"}, "notes_on_the_results": {"notes": ["With 2% less and more volume (steps of 0.02 in ln V), and the shape and atoms relaxed, in the same magnetic order, the pressure changes by +1.22 and −1.14 GPa, which is a bulk modulus of 58.9 GPa. Each 1% of volume changes a by 0.29% and c by 0.42%.", "The integral of the spin density's size, which is 0.53 μB per atom, changes by −0.89% when squeezed and by +1.23% when stretched, so d ln m/d ln V is 0.53. The net moment changes by −0.112 and +0.057 μB per formula unit."]}, "run_times": {"this_property": ["r²SCAN+rVV10 relaxation in a fixed cell, 5 runs (9 atoms, 432 k-points, spin-polarised): from 34 s (2 steps) to 59 s (3 steps) on 16 vCPUs (AMD EPYC), summing to 3.7 min."]}}